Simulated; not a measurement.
{"formula": "K2AcRu2O7", "space_group": "I4/mmm", "property": "band gap", "method": {"name": "HSE06, without phonons or spin–orbit coupling", "program": "dft", "known_error": "In our tests HSE06 left no gap in two magnets that are measured to have one of about 1 eV or more."}, "notes": ["The calculation keeps the crystal's symmetry, so it could miss a gap that needs orbitals or charges to order, or atoms to pair.", "Spin–orbit coupling, which is left out, can open a gap in a partly filled 4d or 5d shell.", "The remaining notes are on the crystal's structure and ground state.", "Without a U, r²SCAN can turn an insulating oxide or halide with moments into a metal.", "The magnetic orders were compared without spin–orbit coupling, which is strong on Ru, and can change which is lowest.", "r²SCAN can give a metal moments that are too large, or that the real one lacks, and can choose the wrong order."], "structure": {"cell": {"a": 3.975, "c": 21.218}, "sites": [["K", "4e", 0, 0, 0.1878], ["Ac", "2a", 0, 0, 0], ["Ru", "4e", 0, 0, 0.4015], ["O", "2b", 0, 0, 0.5], ["O", "4e", 0, 0, 0.3159], ["O", "8g", 0, 0.5, 0.0862]], "relaxed_in": "r²SCAN", "starting_structure": "a calculated one from the Alexandria database"}, "values": {"band_gap_eV": 0.0}, "ground_state": {"method": "r²SCAN", "program": "dft", "energy_above_hull_meV_per_atom": 0, "band_gap_eV": 0.0, "band_gap_with_spin_orbit_eV": 0.0, "magnetic_order": "antiferromagnetic"}, "run_times": {"this_property": ["HSE06 single point with band energies, 2 runs (12 atoms, 147 k-points, bands at 6 k-points, spin-polarised): 1.7 to 1.8 min each on 32 vCPUs (Intel Xeon).", "PBEsol+U single point, 6 runs (12 atoms, 25 k-points, spin-polarised): 13 to 27 s each on 4 vCPUs (Intel Xeon), summing to 2.0 min.", "PBEsol+U search for the lowest filling of the orbitals (12 atoms, 25 k-points, spin-polarised, light settings): 38 s on 4 vCPUs (Intel Xeon).", "Together these used 2.1 vCPU-hours."]}}